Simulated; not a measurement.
{"formula": "Sr4CeHfO8", "space_group": "P2/m", "property": "Bader charges", "method": {"name": "r²SCAN, with Bader's analysis of the density", "program": "our DFT code", "known_error": "In our tests on over 100 crystals, our DFT code's and VASP's mean charges of an element differed by 0.01 e in the median, and by about 0.3 e at most, in perchlorates, where our DFT code's match a calculation with all the electrons."}, "notes": ["Sites are numbered by element in the order of the structure's list, and are given only where an element's atoms differ by 0.05 e or more.", "A Bader charge is not an oxidation state: in a salt it's usually smaller, and in an alloy it also counts how the atoms share the space.", "Our own script averages the atoms' charges, and gives any maximum of the density on a bond between two like atoms of a non-metal or metalloid to those atoms.", "The values leave out spin–orbit coupling.", "The remaining notes are on the crystal's structure and ground state.", "The gap in r²SCAN is typically 20 to 30% too narrow, by our tests."], "structure": {"cell": {"a": 6.088, "b": 3.475, "c": 10.329, "beta": 90.8}, "sites": [["Sr", "2m", 0.0668, 0, 0.3265], ["Sr", "2m", 0.4351, 0, 0.8138], ["Ce", "1b", 0, 0.5, 0], ["Hf", "1h", 0.5, 0.5, 0.5], ["O", "2m", 0.232, 0, 0.0443], ["O", "2m", 0.2917, 0, 0.545], ["O", "2n", 0.1365, 0.5, 0.803], ["O", "2n", 0.3634, 0.5, 0.3175]], "relaxed_in": "r²SCAN", "starting_structure": "a calculated one, made by putting other elements into a structure from the Materials Project or the Crystallography Open Database and relaxing it with the learned potential PET-OMat"}, "values": {"mean_charges_e": {"Sr": 1.57, "Ce": 2.29, "Hf": 2.67, "O": -1.41}, "charges_of_unlike_sites_e": {"O1": -1.34, "O2": -1.46, "O3": -1.38, "O4": -1.45}, "mean_basin_volumes_Å3": {"Sr": 16.7, "Ce": 15.7, "Hf": 10.7, "O": 15.6}}, "ground_state": {"method": "r²SCAN", "program": "our DFT code", "energy_above_hull_meV_per_atom": 39, "magnetic_order": "none"}, "run_times": {"this_property": ["Our DFT code, r²SCAN single point with Bader charges (14 atoms, 180 k-points): 42 s on 4 vCPUs (Intel Xeon)."]}}